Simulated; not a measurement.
{"formula": "BeGeN2", "space_group": "Pna2_1", "property": "point defect", "of": {"defect": "interstitial Ge"}, "method": {"name": "HSE06 supercell at one k-point, with the atoms held where r²SCAN left them after a search in PBEsol, and corrected for its size", "program": "VASP 6.6.1, with our DFT code for the band gap and the permittivities, and pydefect 0.10.1 for the correction", "known_error": "This sort of defect wasn't checked systematically, but donors' levels deeper than 0.1 eV were 0.3 eV from measured ones on average, and anion vacancies' 0.5 eV."}, "notes": ["Charges from +4 to −4 were calculated, in a supercell of 128 atoms whose images lie 11.3 Å apart. There, at one mean-value k-point, away from Γ, VASP relaxed 30 defect structures with PBEsol, and then, with r²SCAN, the best at each charge that the defect held. A relaxation stops, often at its first step in the second functional, once it is predicted to gain under 4 meV more in the first or 8 meV in the second, and that gain is counted. One that runs out of steps may have up to 50 meV left. The size correction (after Kumagai and Oba) uses a static permittivity of 8.6 to 9.8 by axis.", "The remaining notes are on the crystal's structure and ground state.", "The gap in r²SCAN is typically 20 to 30% too narrow, by our tests."], "caution": "Some of these results are doubtful; see the notes after them.", "values": {"host_band_gap_eV": 5.03, "stable_charges": null, "transition_levels": [{"charges": "+4/+2", "above_valence_band_eV": 2.88, "below_conduction_band_eV": 2.15}, {"charges": "+2/0", "above_valence_band_eV": 3.05, "below_conduction_band_eV": 1.98}, {"charges": "0/-1", "above_valence_band_eV": 3.62, "below_conduction_band_eV": 1.41}, {"charges": "-1/-3", "above_valence_band_eV": null, "below_conduction_band_eV": null}]}, "structure": {"cell": {"a": 5.144, "b": 5.906, "c": 4.838}, "sites": [["Be", "4a", 0.0803, 0.1251, 0], ["Ge", "4a", 0.09, 0.6246, -0.0002], ["N", "4a", 0.0739, 0.1171, 0.366], ["N", "4a", 0.0892, 0.6326, 0.3856]], "relaxed_in": "r²SCAN", "starting_structure": "a calculated one from the Materials Project"}, "ground_state": {"method": "r²SCAN", "program": "our DFT code", "energy_above_hull_meV_per_atom": 0, "magnetic_order": "none"}, "notes_on_the_results": {"notes": ["VASP then ran HSE06 on eight of the defect's structures and on the perfect cell, with the atoms held. Those are the states that were stable in r²SCAN or might become so, and the hybrid hasn't tested any other charge. The valence-band top is the perfect cell's highest level, moved by r²SCAN's step from its k-point to the true top, and the gap of 5.0 eV is HSE06's by our DFT code.", "At a charge of −2 it was run only without spin, between two states that have spin. So a lower state there may have been missed, and the level that skips it isn't settled.", "As the Fermi level rises through the gap, the defect's charge seems to go from +4 to +2, then 0, then −1, then −3. (+4/+2) lies 2.88 eV above the valence-band top and 2.15 eV below the conduction-band bottom. It takes more than one electron at once (negative U), and there the charge +3 lies 0.21 eV higher. (+2/0) lies 3.05 eV above the valence-band top and 1.98 eV below the conduction-band bottom. It takes more than one electron at once (negative U), and there the charge +1 lies 0.57 eV higher. (0/−1) lies 3.62 eV above the valence-band top and 1.41 eV below the conduction-band bottom. (−1/−3) isn't settled, and came out 4.48 eV above the valence-band top and 0.55 eV below the conduction-band bottom. It takes more than one electron at once, but there the charge −2 lies 0.06 eV higher, so near that a negative U isn't shown.", "Counting from the valence-band top, the study from r²SCAN's energies, in the same gap, has (+4/+2) at 2.90 eV; (+2/0) at 3.06 eV; (0/−1) at 3.59 eV; (−1/−3) at 4.50 eV.", "At a charge of +2, it has 3 N at 1.82 to 1.93 Å and 1 Be at 2.18 Å, and one Be atom has moved 1.5 Å away from it. At a charge of 0, it has 2 N at 1.81 to 2.05 Å, 1 Ge at 2.16 Å and 1 Be at 2.21 Å, and one N atom has moved 0.9 Å away from it. At a charge of +4, it has 4 N at 1.85 Å, and one Be atom has moved 3.5 Å away from it. At a charge of −1, with one unpaired electron and 52% of the atoms' spin on one Ge and one N, it has 3 N at 1.96 to 2.05 Å, 1 Ge at 2.20 Å and 2 Be at 2.30 to 2.33 Å, and one Ge atom has moved 0.9 Å away from it. At a charge of −3, with one unpaired electron and 54% of the atoms' spin on two Ge and one N, it has 3 N at 1.91 to 2.19 Å, 2 Be at 2.24 to 2.32 Å and 1 Ge at 2.27 Å, and 2 N atoms have moved 0.8 to 1.0 Å off their sites.", "Each charge's spin was chosen in PBEsol, at a k-point that splits degenerate levels, so a higher one may be the true one. Only its likeliest places were calculated, so a lower one may have been missed. At a charge of +4 it has pushed one Be so far that it may have taken that atom's site, and left that atom as the interstitial. The two may then cost less apart. Only the nearest neighbours are listed, so longer bonds may be left out.", "HSE06 often makes so wide a gap too narrow, by a few tenths of an eV or, in the widest, by over 2 eV, so levels may lie further from one edge or both than is given, and one just inside the true gap may be missed."]}, "run_times": {"this_property": ["Our DFT code, r²SCAN single point (16 atoms, 72 k-points): 6 s on 4 vCPUs (AMD EPYC).", "Our DFT code, HSE06 single point (16 atoms, 36 k-points): 20 s on 16 vCPUs (AMD EPYC).", "Our DFT code, r²SCAN single point with band energies (16 atoms, 128 k-points, bands at 4 k-points): 9 s on 4 vCPUs (AMD EPYC).", "Our DFT code, r²SCAN DFPT Γ-point phonons, permittivity and Born charges with their ground state (16 atoms, 72 k-points, further k-points of its own for the field's response): 29 s on 16 vCPUs (AMD EPYC).", "pydefect, finite-size charge corrections, 40 runs: 2 to 4 s each on 4 vCPUs (AMD EPYC), summing to 1.9 min.", "Its runs, timed or not, include those on the perfect crystal, and the semilocal search for the defect's structures."]}}